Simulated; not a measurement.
{"formula": "HoVO4", "space_group": "I4_1/amd", "property": "formation and cohesive energy", "units": {"formation energy": "eV per atom"}, "notes": ["The measured volume is a single paper's, mostly at room temperature, and other papers' can differ from it by 1 or 2%.", "These energies are for 0 K, without zero-point motion, and without spin–orbit coupling unless their method names it.", "The starting structure is a measured one from the Crystallography Open Database, with 12 atoms in the primitive cell.", "Our PAW files hold the 4f electrons of Ho in the core, as those of a trivalent ion, so its 4f moments and levels are left out unless a method treats that shell by name.", "The ground states with a U are in PBE+U (U = 2.4 eV on V).", "A method without structure_from relaxed the crystal itself. Its time sums all of its runs on this crystal, with any search of magnetic orders. A method with structure_from starts from that ground state, whose runs its time leaves out, and so does one with relaxed_again_from, which then relaxes the crystal by its own method. Runs on elements and free atoms, which many crystals share, are mostly left out too. Machines differ, so like runs' times can differ severalfold. K-points are counted before symmetry."], "calculated": {"the local density approximation": [{"method": "LDA", "program": "our DFT code", "notes": ["Its PAW files were made for PBE, and in tests two programs' LDA formation energies typically differed by 0.01 eV per atom, and by 0.02 in oxides."], "values": {"formation energy": -3.361}, "volume_above_measured_percent": -5.5, "vCPU_hours": 0.037, "longest_run": "Our DFT code, LDA relaxation (12 atoms, 4×4×4 k-mesh, 5 steps): 13 s on 4 vCPUs (Intel Xeon)"}], "GGAs": [{"method": "BLYP", "program": "our DFT code", "values": {"formation energy": -3.209}, "volume_above_measured_percent": 4.0, "vCPU_hours": 0.044, "longest_run": "Our DFT code, BLYP relaxation (12 atoms, 4×4×4 k-mesh, 7 steps): 18 s on 4 vCPUs (AMD EPYC)"}, {"method": "PBE", "program": "our DFT code", "values": {"formation energy": -3.052}, "volume_above_measured_percent": 1.1, "vCPU_hours": 0.049, "longest_run": "Our DFT code, PBE relaxation (12 atoms, 4×4×4 k-mesh, 6 steps): 18 s on 4 vCPUs (AMD EPYC)"}, {"method": "PBEsol", "program": "our DFT code", "values": {"formation energy": -3.108}, "volume_above_measured_percent": -2.5, "vCPU_hours": 0.031, "longest_run": "Our DFT code, PBEsol relaxation (12 atoms, 4×4×4 k-mesh, 6 steps): 10 s on 4 vCPUs (AMD EPYC)"}, {"method": "revPBE", "program": "our DFT code", "values": {"formation energy": -2.913}, "volume_above_measured_percent": 3.3, "vCPU_hours": 0.034, "longest_run": "Our DFT code, revPBE relaxation (12 atoms, 4×4×4 k-mesh, 6 steps): 10 s on 4 vCPUs (AMD EPYC)"}, {"method": "RPBE", "program": "our DFT code", "values": {"formation energy": -2.909}, "volume_above_measured_percent": 4.2, "vCPU_hours": 0.042, "longest_run": "Our DFT code, RPBE relaxation (12 atoms, 4×4×4 k-mesh, 7 steps): 19 s on 4 vCPUs (AMD EPYC)"}], "GGAs with dispersion forces": [{"method": "BEEF-vdW", "program": "VASP 6.6.1", "values": {"formation energy": -3.069}, "volume_above_measured_percent": 2.4}, {"method": "optB86b-vdW", "program": "VASP 6.6.1", "values": {"formation energy": -3.217}, "volume_above_measured_percent": -0.9}, {"method": "optB88-vdW", "program": "VASP 6.6.1", "values": {"formation energy": -3.308}, "volume_above_measured_percent": 0.0}, {"method": "PBE+D3", "program": "our DFT code", "values": {"formation energy": -3.065}, "volume_above_measured_percent": -0.7, "vCPU_hours": 0.052, "longest_run": "Our DFT code, PBE+D3 relaxation (12 atoms, 4×4×4 k-mesh, 8 steps): 23 s on 4 vCPUs (AMD EPYC)"}, {"method": "rev-vdW-DF2", "program": "VASP 6.6.1", "values": {"formation energy": -3.206}, "volume_above_measured_percent": -0.6}, {"method": "revPBE+D3", "program": "our DFT code", "values": {"formation energy": -2.944}, "volume_above_measured_percent": -0.4, "vCPU_hours": 0.049, "longest_run": "Our DFT code, revPBE+D3 relaxation (12 atoms, 4×4×4 k-mesh, 7 steps): 20 s on 4 vCPUs (AMD EPYC)"}, {"method": "rVV10", "program": "VASP 6.6.1", "values": {"formation energy": -3.233}, "volume_above_measured_percent": 1.8}, {"method": "vdW-DF-cx", "program": "VASP 6.6.1", "values": {"formation energy": -3.151}, "volume_above_measured_percent": -1.7}, {"method": "vdW-DF2", "program": "VASP 6.6.1", "values": {"formation energy": -3.388}, "volume_above_measured_percent": 5.6}, {"method": "vdW-DF3-opt2", "program": "VASP 6.6.1", "values": {"formation energy": -3.24}, "volume_above_measured_percent": -1.1}], "meta-GGAs": [{"method": "LAK", "program": "VASP 6.6.1", "values": {"formation energy": -3.332}, "volume_above_measured_percent": 0.5, "notes_on_the_results": {"notes": ["Its formation energy is from hcp Ho (space group P6_3/mmc, with weak ferromagnetic 5d moments in LAK), bcc V (space group Im-3m, antiferromagnetic in LAK, unlike the real metal) and O₂ molecules."]}}, {"method": "MS2", "program": "VASP 6.6.1", "values": {"formation energy": -3.104}, "volume_above_measured_percent": -2.1}, {"method": "revTPSS", "program": "VASP 6.6.1", "notes": ["In our tests this functional took one or more elements, which it isn't run on, to energies that seem too low by over 0.1 eV per atom. A compound could do the same."], "values": {"formation energy": -3.019}, "volume_above_measured_percent": -0.5}, {"method": "r²SCAN", "program": "our DFT code", "values": {}, "volume_above_measured_percent": -1.5, "vCPU_hours": 0.059, "longest_run": "Our DFT code, r²SCAN single point (12 atoms, 256 k-points): 13 s on 4 vCPUs (AMD EPYC)"}, {"method": "r²SCAN", "program": "VASP 6.6.1", "values": {}, "volume_above_measured_percent": -1.4}, {"method": "r²SCAN+D3", "program": "our DFT code", "values": {"formation energy": -3.327}, "volume_above_measured_percent": -2.3, "vCPU_hours": 0.049, "longest_run": "Our DFT code, r²SCAN+D3 relaxation (12 atoms, 4×4×4 k-mesh, 6 steps): 9 s on 4 vCPUs (AMD EPYC)"}, {"method": "r²SCAN+D4", "program": "our DFT code", "values": {"formation energy": -3.361}, "volume_above_measured_percent": -2.2, "vCPU_hours": 0.051, "longest_run": "Our DFT code, r²SCAN+D4 relaxation (12 atoms, 4×4×4 k-mesh, 6 steps): 12 s on 4 vCPUs (AMD EPYC)"}, {"method": "r²SCAN+rVV10", "program": "our DFT code", "values": {}, "volume_above_measured_percent": -2.4, "vCPU_hours": 0.056, "longest_run": "Our DFT code, r²SCAN+rVV10 relaxation (12 atoms, 4×4×4 k-mesh, 6 steps): 13 s on 4 vCPUs (AMD EPYC)"}, {"method": "SCAN", "program": "VASP 6.6.1", "values": {"formation energy": -3.324}, "volume_above_measured_percent": -2.5, "notes_on_the_results": {"notes": ["Its formation energy is from hcp Ho (space group P6_3/mmc, with weak ferromagnetic 5d moments in SCAN), bcc V (space group Im-3m, ferromagnetic in SCAN, unlike the real metal) and O₂ molecules."]}}], "functionals with a Hubbard U": [{"method": "PBE+U", "program": "our DFT code", "is_fitted_to_such_measurements": true, "notes": ["The reference energies of O₂, F₂, Cl₂ and each metal with a U, and most values of U, were fitted to measured formation enthalpies, which may have included this crystal's."], "values": {"formation energy": -3.201}, "volume_above_measured_percent": 1.2, "vCPU_hours": 0.071, "longest_run": "Our DFT code, PBE+U relaxation (12 atoms, 4×4×4 k-mesh, 7 steps): 23 s on 4 vCPUs (Intel Xeon)"}], "hybrid functionals": [{"method": "B3LYP", "program": "our DFT code", "values": {}, "volume_above_measured_percent": 0.9, "vCPU_hours": 0.42, "longest_run": "Our DFT code, B3LYP relaxation (12 atoms, 3×3×3 k-mesh, 5 steps): 60 s on 16 vCPUs (Intel Xeon)"}, {"method": "HSE06", "program": "our DFT code", "values": {"formation energy": -3.16}, "volume_above_measured_percent": -1.6, "vCPU_hours": 0.36, "longest_run": "Our DFT code, HSE06 relaxation (12 atoms, 3×3×3 k-mesh, 4 steps): 40 s on 16 vCPUs (AMD EPYC)", "notes_on_the_results": {"notes": ["Its formation energy is from hcp Ho (space group P6_3/mmc, with weak ferromagnetic 5d moments in HSE06), bcc V (space group Im-3m, ferromagnetic in the lowest state that our search found in HSE06, unlike the real metal; the moments lower it by about 35 meV per atom) and O₂ molecules."]}}, {"method": "HSE06+D3", "program": "our DFT code", "values": {"formation energy": -3.15}, "volume_above_measured_percent": -3.7, "vCPU_hours": 0.71, "longest_run": "Our DFT code, HSE06+D3 relaxation (12 atoms, 3×3×3 k-mesh, 5 steps): 2.0 min on 16 vCPUs (Intel Xeon)", "notes_on_the_results": {"notes": ["Its formation energy is from hcp Ho (space group P6_3/mmc, with weak ferromagnetic 5d moments in HSE06+D3), bcc V (space group Im-3m, ferromagnetic in the lowest state that our search found in HSE06+D3, unlike the real metal; the moments lower it by about 35 meV per atom) and O₂ molecules."]}}, {"method": "HSEsol", "program": "our DFT code", "values": {"formation energy": -3.227}, "volume_above_measured_percent": -4.1, "vCPU_hours": 0.83, "longest_run": "Our DFT code, HSEsol relaxation (12 atoms, 3×3×3 k-mesh, 5 steps): 2.1 min on 16 vCPUs (Intel Xeon)", "notes_on_the_results": {"notes": ["Its formation energy is from hcp Ho (space group P6_3/mmc, with weak ferromagnetic 5d moments in HSEsol), bcc V (space group Im-3m, ferromagnetic in the lowest state that our search found in HSEsol, unlike the real metal) and O₂ molecules."]}}, {"method": "PBE0", "program": "our DFT code", "values": {}, "volume_above_measured_percent": -1.7, "vCPU_hours": 0.36, "longest_run": "Our DFT code, PBE0 relaxation (12 atoms, 3×3×3 k-mesh, 4 steps): 41 s on 16 vCPUs (AMD EPYC)"}, {"method": "r²SCAN0", "program": "our DFT code", "values": {}, "volume_above_measured_percent": -3.1, "vCPU_hours": 0.53, "longest_run": "Our DFT code, r²SCAN0 relaxation (12 atoms, 3×3×3 k-mesh, 6 steps): 72 s on 16 vCPUs (Intel Xeon)"}, {"method": "r²SCANh", "program": "our DFT code", "values": {}, "volume_above_measured_percent": -2.3, "vCPU_hours": 0.41, "longest_run": "Our DFT code, r²SCANh relaxation (12 atoms, 3×3×3 k-mesh, 5 steps): 62 s on 16 vCPUs (AMD EPYC)"}]}, "without_a_value": [{"methods": ["OFR2 in VASP"], "why": "Our set-up doesn't run it."}, {"methods": ["AM05 in VASP"], "why": "It ran, and gave no value of this that we count. Its report says: Elemental O couldn't be calculated in AM05, so there is no formation energy."}]}